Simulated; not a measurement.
{"formula": "BaCaAs2", "space_group": "P-6m2", "property": "surface energy and band edges", "of": {"face": "(1 0 -1 1)", "terminations": ["Ca, with As at 0.47 Å beneath it as cut", "As, with Ba at 1.26 Å beneath it as cut"]}, "method": {"name": "r²SCAN+rVV10 on a slab", "program": "dft"}, "notes": ["The cut breaks 8.3 Ba–As (3.35 Å) and 5.6 Ca–As (3.02 Å) bonds per nm², for the two new faces together.", "The slab's two sides differ, so its energy and stress are their means, and any pair of numbers is in the order of the terminations.", "The slab is bare and stoichiometric. A learned potential (PET-OMat) chose its cut."], "caution": "Some of these results are doubtful; see the notes after them.", "values": {"mean_surface_energy_J_per_m2": null, "ionisation_energy_eV": null, "electron_affinity_eV": null}, "structure": {"cell": {"a": 4.751, "c": 6.362}, "sites": [["Ba", "1a", 0, 0, 0], ["Ca", "1d", "1/3", "2/3", 0.5], ["As", "2i", "2/3", "1/3", 0.3019]], "relaxed_in": "r²SCAN+rVV10", "starting_structure": "a calculated one from the Open Quantum Materials Database", "slab": {"atoms": 28, "thickness_A": 24.2, "surface_cell": {"a": 4.75, "b": 7.94, "gamma": 72.6}}}, "ground_state": {"method": "r²SCAN+rVV10", "program": "dft", "energy_above_hull_meV_per_atom": 2, "magnetic_order": "none"}, "notes_on_the_results": {"notes": ["As cut, the slab seems to have an electric field inside, from a polar cut or from charge that passes between its sides, and it wasn't relaxed. Another termination of this face needn't have one. Such a field tilts a slab's levels, and makes its energy depend on its thickness. So its figures are unreliable, and none is given as a value.", "The remaining notes are on the crystal's structure and ground state.", "In r²SCAN+rVV10, a gap as narrow as this crystal's is often half the real one, or less."], "on_the_method": {"known_error": "None applies, since it gives no value."}}, "run_times": {"this_property": ["The learned potential PET-OMat, first guess at the structure, which DFT may not use (4 atoms): 8 s on 4 vCPUs (Intel Xeon).", "The learned potential PET-OMat, screening and relaxations of candidate slabs, 3 runs (at most 128 atoms): from 24 s (1 face) to 1.9 min (12 faces) on 16 vCPUs (AMD EPYC), summing to 3.2 min.", "r²SCAN+rVV10 single point, 11 runs: from 19 s (24 atoms, 30 k-points, cell with vacuum) to 4.7 min (56 atoms, 42 k-points, cell with vacuum) on 16 vCPUs (AMD EPYC), summing to 18 min.", "r²SCAN+rVV10 single point, 9 runs: from 11 s (4 atoms, 270 k-points) to 68 s (4 atoms, 1,596 k-points) on 4 vCPUs (AMD EPYC), summing to 4.5 min.", "r²SCAN+rVV10 relaxation in a fixed cell, 7 runs (cell with vacuum): from 18 s (16 atoms, 15 k-points, 5 steps) to 3.2 min (56 atoms, 20 k-points, 5 steps) on 16 vCPUs (AMD EPYC), summing to 8.0 min.", "r²SCAN+rVV10 single point with band energies, 2 runs (24 atoms, bands at 22 k-points, cell with vacuum): 44 s (30 k-points) and 53 s (24 k-points) on 16 vCPUs (AMD EPYC).", "r²SCAN+rVV10 single point with band energies (4 atoms, 180 k-points, bands at 1 k-point): 6 s on 4 vCPUs (AMD EPYC).", "HSE06 single point with band energies (4 atoms, 180 k-points, bands at 2 k-points): 14 s on 16 vCPUs (AMD EPYC).", "HSE06 single point, 3 runs (cell with vacuum): from 43 s (16 atoms, 8 k-points) to 3.3 min (40 atoms, 9 k-points) on 16 vCPUs (AMD EPYC), summing to 4.8 min.", "Together these used 9.8 vCPU-hours.", "These runs were for 4 cuts of its faces together."]}}